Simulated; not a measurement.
{"formula": "CuScTe2", "space_group": "P-42_1m", "property": "electric field gradients and quadrupole couplings", "method": {"name": "r²SCAN+rVV10", "program": "dft", "known_error": "In our tests on 74 crystals, 83 quadrupole couplings of various elements lay typically 10% from the measured ones, and within 25% four times in five, though small ones can be far off."}, "notes": ["The gradients are for atoms at rest. Vzz is the tensor's principal value of largest size. A coupling is the size of eQVzz/h, for the isotope's tabulated quadrupole moment Q (Stone, IAEA, INDC(NDS)-0833, 2021).", "Spin–orbit coupling is left out, which can move the gradients at and beside Te. In our tests it moved some heavy elements' by next to nothing, and Bi's in Bi₂Se₃ by over half.", "The remaining notes are on the crystal's structure and ground state.", "r²SCAN+rVV10 puts Cu's and Ag's filled d levels too high, so such a compound's gap is typically 0.6 to 1.1 eV too narrow, and can close.", "With spin–orbit coupling a gap in r²SCAN+rVV10 is usually too narrow, so it needn't be nearer the real one than the gap without."], "caution": "Some of these results are doubtful; see the notes after them.", "values": {"sites": {"Cu": {"Vzz_1e21_V_per_m2": 1.27, "asymmetry": 0.0, "Vzz_axis": "along c", "isotope": "63Cu", "quadrupole_coupling_size_MHz": 6.77, "highest_NQR_line_MHz": 3.38}, "Sc": {"Vzz_1e21_V_per_m2": -1.96, "asymmetry": 0.37, "isotope": "45Sc", "quadrupole_coupling_size_MHz": 10.4, "highest_NQR_line_MHz": 2.21}, "Te": {"Vzz_1e21_V_per_m2": 10.9, "asymmetry": 0.97}}}, "structure": {"cell": {"a": 6.595, "c": 4.549}, "sites": [["Cu", "2a", 0, 0, 0], ["Sc", "2c", 0, 0.5, 0.2041], ["Te", "4e", 0.2003, 0.7003, 0.7227]], "relaxed_in": "r²SCAN+rVV10", "starting_structure": "a calculated one from the Alexandria database"}, "ground_state": {"method": "r²SCAN+rVV10", "program": "dft", "energy_above_hull_meV_per_atom": 57, "magnetic_order": "none"}, "notes_on_the_results": {"notes": ["By Löwdin's projections, Cu's d orbitals hold 9.83 electrons, and dxy + dx²−y² − (dxz + dyz)/2 − dz² is −0.03, with z along the axis of Vzz. These counts move charge from anions to cations, so they compare only between sites with like neighbours, and to about 0.03 electron. A positive imbalance makes Vzz more positive, but uneven p orbitals, which aren't counted, often outweigh it.", "Where the asymmetry is near 1, Vzz's sign and axis say little.", "The remaining notes are on the crystal's structure and ground state.", "Another structure of this formula, one built by analogy with a form of AgScS₂, in space group R3m, lies 49 meV per atom below the crystal."]}, "run_times": {"this_property": ["r²SCAN+rVV10 single point with electric field gradients (8 atoms, 180 k-points): 22 s on 4 vCPUs (Intel Xeon).", "r²SCAN+rVV10 single point (8 atoms, 180 k-points): 27 s on 4 vCPUs (Intel Xeon).", "Together these used 3.3 vCPU-minutes."]}}